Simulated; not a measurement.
{"property": "core-level binding energies and their shifts (XPS)", "surface": "hydroxylated wurtzite ZnO(10-10), with 3.0 terminal OH, 3.0 bridging OH and 3.0 H₂O per nm²", "species": "What this step leaves on the surface.", "step": "First ligand exchange, on hydroxylated wurtzite ZnO(10-10), with 3.0 terminal OH, 3.0 bridging OH and 3.0 H₂O per nm²: Ta(NMe₂)₅ binds at O–H and loses NMe₂ as HNMe₂", "equation": "O–H* + Ta(NMe₂)₅ → O–Ta(NMe₂)₄* + HNMe₂", "notation": "A star marks what is bound to the surface. NMe₂ is dimethylamido.", "molecules": ["Ta(NMe₂)₅, pentakis(dimethylamido)tantalum (PDMAT)", "HNMe₂, dimethylamine"], "structure_from": "r²SCAN+rVV10 in our DFT code relaxed it, after a search with a learned potential. In that functional the step's energy is -1.55 eV, where a negative one is downhill. That doesn't show that the step occurs, and the product may have lower forms.", "series": ["Core levels after a step on several surfaces: Ta(NMe₂)₅ binds at X–H and loses NMe₂ as HNMe₂, changing the surface"], "slab": "The slab was cut from the bulk crystal, with 4 bilayers, of which the lowest 2 are held. Water was partly split on it, at places that were sought with the learned potential PET-MAD and ranked in r²SCAN+rVV10. Its back has the same ending, which is held too. Here its cell has 80 O, 64 Zn, 55 H, Ta, 8 C and 4 N in all, on 1.34 nm², which makes 0.75 of the added species per nm².", "definition": "A binding energy is the energy that takes one electron out of that atom's core shell, with the other electrons relaxed and the nuclei held, as in the main line of an X-ray photoelectron spectrum (XPS). It counts from the clean face's vacuum level, with the substrate's own lines held where they are on the clean face, as spectra are aligned in practice. A measured spectrum counts from the sample's Fermi level, and so lies several eV lower, so it's the distances between the lines here, the substrate's included, that compare with one. A shift is this line less the other, so that a positive one is a higher binding energy. Its initial-state part is the change in the depth of the shell's Kohn–Sham level without a hole, and its final-state part is the rest, which is negative where the hole is better screened. Satellites, multiplets and vibrations are left out.", "method": "Plane-wave PAW DFT in VASP 6.6.1, in r²SCAN, HSE06 and PBEsol, all on that one structure, with a cutoff of 450 eV, real-space projectors, Gaussian smearing of 0.05 eV, the Γ point, and the Coulomb kernel cut off across the vacuum. The PAW files are O, Zn, H, Ta_pv, C and N_GW. Each energy is the difference of two self-consistent total energies, with and without the hole (ΔSCF). The hole is spherical and has no spin, and the rest of the core is frozen. The runs have no spin. The electron leaves the slab. Our own classical correction turns the thin slab, with a hole in every cell, into a thick solid with one hole. It treats the hole as a charge in a layered dielectric (after Komsa and Pasquarello, Phys. Rev. Lett. 110, 095505, 2013), whose permittivity is the slab's own answer to a field in r²SCAN. With a hole the bands' fillings are held, with few or no empty bands, so VASP's warnings of too few bands and of their order are expected. The energy is minimised until a step gains under 3 meV, or for at most 16 steps (twice, if those still gain over 30), in PBEsol from the ground state's orbitals, and then in each other functional from the last one's. That aims at the state which grows out of the ground state, though where the hole pulls an empty level down, electrons can drift into it. Charges are Bader's, from critic2, and count the hole's own. They're only a rough guide to a shift, since a hole makes its atom's basin swell, and the border between two atoms of one element moves easily. So a species' gain of Bader electrons overstates what the hole draws from the slab, most of all where its atom is bonded to the surface. A bond here is a distance within about 0.4 Å of the sum of two covalent radii.", "scale": "The calculation gives only differences, so each functional is made to match one measured line of each element, which no shift depends on: Ta 4f7/2 at 21.6 eV from the Fermi level in tantalum (as given by the X-Ray Data Booklet), with HSE06 made to match r²SCAN on TaCl5 gas instead; N 1s at 405.52 eV in NH3 gas (as given by Jana and Herbert, 2023); C 1s at 290.84 eV in CH4 gas (as given by Wang and Chong, 2025); O 1s at 539.9 eV in H2O gas (as given by Ozaki et al., 2016); Zn 2p3/2 at 1021.8 eV from the Fermi level in zinc (as given by the X-Ray Data Booklet), with HSE06 made to match r²SCAN on ZnMe2 gas instead. ", "known_errors": "Our lab check was on OH, water and small molecules on oxides, half of them on TiO₂. r²SCAN missed 14 measured shifts between two lines of one element in one sample by 0.30 eV on average, or 11% of their mean size (HSE06 by 0.31 eV and PBEsol by 0.29 eV), and by 1.1 at most, and had the right sign in 14 of the 14 of 0.2 eV or more. It missed 4 distances between lines of unlike elements by 0.34 eV on average, or 0.16% (HSE06 by 0.26 eV and PBEsol by 0.53 eV), and by 0.5 at most. That met our own marks. It had no case like this one, with such a species on this sort of substrate, so these values' errors may be larger. A transition metal's own line in a compound is less sure: r²SCAN missed 6 measured shifts of Ti, Cr, Fe and Co between gases by 0.45 eV on average, or 18% (HSE06 by 0.30 eV). The scale of Ta and Zn is set in a metallic crystal, and carries over to other materials less well. On such scales r²SCAN's binding energies of gases were off from measurements by -0.1 to +0.1 eV for Sn, -1.2 to -0.3 eV for Ti, -1.1 to -0.3 eV for Cr, +0.3 to +0.4 eV for Fe and +0.2 to +0.9 eV for Co (at most 0.3%), and no other element was tested. A distance between such a line and another element's has that error too, and shifts between like compounds should be surer. On the molecules by which we chose the PAW files, r²SCAN's shifts differed on average from those of all-electron PySCF, whose whole core relaxes, by 0.19 eV for Ta (6%; 3 molecules; 0.07 eV in the final-state part alone), 0.04 eV for N (1%; 8 molecules; 0.02 eV in the final-state part alone), 0.05 eV for C (1%; 10 molecules; 0.03 eV in the final-state part alone), 0.03 eV for O (2%; 8 molecules; 0.05 eV in the final-state part alone) and 0.14 eV for Zn (6%; 3 molecules; 0.29 eV in the final-state part alone). In tests on a few insulators and semiconductors, a line moved by 0.03 eV on average and 0.16 at most with the holes twice as far apart, at the same coverage (21 holes, in PBEsol); by 0.03 eV on average and 0.10 at most with a thicker slab (9 holes, in PBEsol); by 0.01 eV on average and 0.08 at most with a finer k-mesh (15 holes, in PBEsol); by 0.03 eV on average and 0.13 at most with a cutoff of 600 eV and exact projectors (9 holes, in r²SCAN). Between our thin slabs of one compound, the distance of the substrate's own lines from each other varies by up to about 0.4 eV (0.7 in SrTiO₃). No shift of a surface species from a free molecule was checked against measurements, and such a one also has the error of the face's vacuum level. The lines are for this coverage, and include the field of the species in the other cells. In three PBEsol tests outside metals, a quarter of the coverage moved a line by 0.14 to 0.37 eV, or 14 to 27% of the species' change to the vacuum level. A line also depends on its structure: bonds 0.02 Å shorter moved one molecule's Hf 4f by 0.22 eV.", "substrate": {"about": "Its own lines are of a hole on one atom near the clean slab's middle, which is only 6 Å under its outermost atoms, moved by their initial-state shifts to the mean of that element's atoms there.", "binding_energy_eV": {"Zn 2p3/2": {"r²SCAN": 1025.69, "HSE06": 1025.85, "PBEsol": 1025.55}, "O 1s": {"r²SCAN": 534.95, "HSE06": 534.95, "PBEsol": 535.05}}, "electronic_permittivity_in_the_slab's_middle_in_r²SCAN": 4.3, "change_of_the_vacuum_level_from_the_clean_face's_in_r²SCAN_eV": -0.1}, "lines": [{"line": "Ta 4f7/2", "atom": "Ta1", "which_is": "Ta in C8H24N4Ta, bonded to 4 N, and to O of the surface", "atoms_like_it_with_itself": 1, "bond_lengths_ang": {"N": [2.02, 2.02, 2.03, 2.12], "surface O": [1.84]}, "height_over_the_clean_face's_outermost_heavy_atom_ang": 1.9, "binding_energy_eV": {"r²SCAN": 29.01, "HSE06": 29.04, "PBEsol": 28.48}, "shifts": [{"from": "free Ta(NMe2)5's Ta bonded to 5 N", "eV": {"r²SCAN": -0.37, "HSE06": -0.3, "PBEsol": -0.42}, "initial-state_part_in_r²SCAN_eV": 0.3, "final-state_part_in_r²SCAN_eV": -0.67}], "in_r²SCAN": {"bader_charge_without_and_with_the_hole_e": [2.62, 2.36], "species'_gain_of_bader_electrons_with_the_hole": 0.29, "correction_for_the_hole's_images_already_included_eV": 3.15}}, {"line": "N 1s", "atom": "N2", "which_is": "N in C8H24N4Ta, bonded to 2 C and Ta", "atoms_like_it_with_itself": 4, "bond_lengths_ang": {"C": [1.44, 1.45], "Ta": [2.03]}, "height_over_the_clean_face's_outermost_heavy_atom_ang": 2.4, "binding_energy_eV": {"r²SCAN": 402.2, "HSE06": 402.31, "PBEsol": 402.32}, "shifts": [{"from": "free Ta(NMe2)5's N bonded to 2 C and Ta (the mean of 5 such atoms, at 402.88 eV in r²SCAN, which lie from 402.74 to 403.32)", "eV": {"r²SCAN": -0.69, "HSE06": -0.63, "PBEsol": -0.73}, "initial-state_part_in_r²SCAN_eV": 0.07, "final-state_part_in_r²SCAN_eV": -0.76}], "in_r²SCAN": {"bader_charge_without_and_with_the_hole_e": [-1.26, -1.2], "species'_gain_of_bader_electrons_with_the_hole": 0.15, "range_of_the_like_atoms'_initial-state_shifts_from_this_one_eV": [-0.18, 0.14], "correction_for_the_hole's_images_already_included_eV": 3.19}}, {"line": "C 1s", "atom": "C3", "which_is": "C in C8H24N4Ta, bonded to 3 H and N", "atoms_like_it_with_itself": 8, "bond_lengths_ang": {"H": [1.09, 1.1, 1.1], "N": [1.45]}, "height_over_the_clean_face's_outermost_heavy_atom_ang": 1.8, "binding_energy_eV": {"r²SCAN": 289.81, "HSE06": 289.91, "PBEsol": 289.72}, "shifts": [{"from": "free Ta(NMe2)5's C bonded to 3 H and N", "eV": {"r²SCAN": -0.86, "HSE06": -0.78, "PBEsol": -0.92}, "initial-state_part_in_r²SCAN_eV": 0.12, "final-state_part_in_r²SCAN_eV": -0.98}], "in_r²SCAN": {"bader_charge_without_and_with_the_hole_e": [0.39, -0.75], "species'_gain_of_bader_electrons_with_the_hole": 0.1, "range_of_the_like_atoms'_initial-state_shifts_from_this_one_eV": [-0.21, 0.12], "correction_for_the_hole's_images_already_included_eV": 3.12}}, {"line": "O 1s", "atom": "O4", "which_is": "surface O bonded to Zn, and to Ta of the species", "atoms_like_it_with_itself": 1, "bond_lengths_ang": {"Zn": [1.91], "species Ta": [1.84]}, "hydrogen_bonds": ["accepted from O, 1.81 Å from the H"], "height_over_the_clean_face's_outermost_heavy_atom_ang": 0.0, "binding_energy_eV": {"r²SCAN": 534.83, "HSE06": 534.83, "PBEsol": 534.88}, "shifts": [{"from": "the substrate's own line", "eV": {"r²SCAN": -0.13, "HSE06": -0.12, "PBEsol": -0.16}, "initial-state_part_in_r²SCAN_eV": -0.26, "final-state_part_in_r²SCAN_eV": 0.13}], "in_r²SCAN": {"bader_charge_without_and_with_the_hole_e": [-1.2, -0.74], "correction_for_the_hole's_images_already_included_eV": 3.03}}], "agreement_of_the_functionals": {"shifts_whose_sign_they_agree_on": 4, "shifts_whose_sign_they_disagree_on": 0, "their_mean_span": "0.10 eV, or 20% of the shifts' mean size"}, "clean_face's_top_atoms'_binding_energies_in_r²SCAN_eV": ["O bonded to H and Zn, 0.0 Å deep: 536.17", "O bonded to 2 H and Zn, 0.0 Å deep: 537.30", "O bonded to H and 3 Zn, 1.6 Å deep: 536.60", "O bonded to 3 Zn, 1.6 Å deep: 534.72", "O bonded to 4 Zn, 2.6 Å deep: 534.95"], "structure": {"about": "In Å, with z along the outward normal. The atoms with lines are numbered, and the rest of the species and the slab's nearest atoms follow.", "cell_ang": [[12.903, 0.0, 0.0], [0.0, 10.392, 0.0], [0.0, 0.0, 28.0]], "atoms": ["Ta1 0.00 0.00 0.00", "N2 -0.66 -1.82 0.58", "C3 -1.82 -2.38 -0.09", "O4 -0.07 0.02 -1.84", "C 0.55 2.46 1.83", "N 0.80 1.76 0.59", "C 1.88 2.38 -0.15", "H 0.34 3.52 1.65", "H -0.30 2.02 2.35", "H 1.42 2.43 2.51", "H 1.91 2.02 -1.18", "H 2.88 2.21 0.29", "H 1.73 3.47 -0.20", "C 2.23 -2.17 -0.12", "N 1.94 -0.80 0.31", "C 2.86 -0.45 1.39", "H 1.58 -2.46 -0.95", "H 2.09 -2.90 0.69", "H 3.27 -2.26 -0.45", "H 2.79 -1.15 2.23", "H 2.64 0.55 1.76", "H 3.90 -0.47 1.04", "C -2.20 2.02 0.10", "N -1.78 0.74 0.63", "C -2.73 0.26 1.60", "H -1.55 2.36 -0.71", "H -2.20 2.81 0.87", "H -3.23 1.95 -0.30", "H -3.72 0.09 1.14", "H -2.39 -0.68 2.03", "H -2.87 0.98 2.41", "C -0.31 -2.59 1.75", "H 0.56 -2.17 2.25", "H -1.13 -2.63 2.48", "H -0.08 -3.64 1.49", "H -1.61 -3.42 -0.42", "H -2.71 -2.43 0.55", "H -2.08 -1.79 -0.97", "H 2.72 -0.12 -1.08", "H -0.10 -1.59 -2.66", "Zn -0.11 1.08 -3.43", "H -3.53 -0.92 -2.29", "H -0.30 5.36 -1.06", "H 3.28 -0.94 -2.34", "H 1.92 5.25 -1.66", "O -3.69 -0.02 -1.87", "H 3.05 4.33 -2.25", "O 3.34 -0.04 -1.88", "Zn 3.13 1.20 -3.44", "O 2.91 5.23 -1.85", "O -0.10 -2.13 -3.49", "H -0.03 3.62 -2.63", "O 3.13 3.11 -3.42", "O -3.34 -2.10 -3.44", "O 0.26 5.19 -1.82", "H -4.68 -0.01 -1.68", "O 3.15 -2.09 -3.47", "O -3.58 -5.20 -1.84", "O 1.51 0.54 -4.40", "H -3.43 -6.10 -2.25", "H 5.89 0.07 -1.21", "O -1.73 0.53 -4.39"]}, "run_times": ["the ground state of a slab in VASP, in PBEsol and then r²SCAN and then HSE06, with its answer to a field (212 atoms): 5,394 s on 16 vCPUs (Intel Xeon).", "a core hole of a slab in VASP, in PBEsol and then r²SCAN and then HSE06, 4 runs (212 atoms): 3,344 to 3,734 s each on 16 vCPUs (AMD EPYC, Intel Xeon)."]}